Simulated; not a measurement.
{"formula": "KTaSi3O9", "space_group": "P-6c2", "property": "spin–orbit splittings at the band edges", "method": {"name": "r²SCAN with spin–orbit coupling", "program": "dft", "known_error": "In our tests on 11 semiconductors with no atom heavier than tellurium, r²SCAN's split-off energies were typically 5% under the measured ones (in Carrier and Wei, arXiv:cond-mat/0403409), while its gaps are usually too narrow, and its spin splittings have had only one test against measurement (Sakano et al., arXiv:1205.3005)."}, "notes": ["The bands, and so the gap, were made self-consistent with spin–orbit coupling, with no atom moved.", "The remaining notes are on the crystal's structure and ground state.", "In a wide-gap oxide of Ti, V, Nb, Ta, Mo or W, the gap in r²SCAN is typically 0 to 15% below the measured edge of absorption, by our tests.", "With spin–orbit coupling a gap in r²SCAN is usually too narrow, so it needn't be nearer the real one than the gap without."], "values": {"r²SCAN_gap_without_the_coupling_eV": 4.88, "r²SCAN_gap_with_the_coupling_eV": 4.77, "valence_top_at": "M", "conduction_bottom_at": "K", "valence_spin_splitting_meV": 0, "valence_spin_splitting_coefficient_α_eV_Å": "under 0.05", "conduction_split_off_energy_eV": 0.18, "conduction_spin_splitting_meV": 23}, "structure": {"cell": {"a": 6.783, "c": 9.838}, "sites": [["K", "2a", 0, 0, 0], ["Ta", "2c", "1/3", "2/3", 0], ["Si", "6k", 0.4525, 0.052, 0.25], ["O", "6k", 0.4184, 0.2739, 0.25], ["O", "12l", 0.0948, 0.429, 0.1151]], "relaxed_in": "r²SCAN", "starting_structure": "a guess, made by putting other elements into another crystal's structure, and relaxing or resizing it with learned potentials"}, "ground_state": {"method": "r²SCAN", "program": "dft", "energy_above_hull_meV_per_atom": 0, "magnetic_order": "none"}, "notes_on_the_results": {"notes": ["Without the coupling, the conduction edge at Γ has three levels within 62 meV. With it, the second pair of levels there lies 34 meV higher than the first, and the third 201 meV higher. That fits one threefold level which the crystal field has split, with a split-off energy of 178 meV, though the levels' orbitals weren't examined.", "Without the coupling, the valence edge isn't a threefold level that lies clear of the other bands, so it gets no split-off energy.", "Spins at the valence edge: the band's two branches lie within 1 meV of each other. Near M they have no splitting that is linear in k, or one with a coefficient under 0.05 eV Å.", "Spins at the conduction edge: the band's two branches lie 23 meV apart, with their spins along [0 0 1]. The edge is a valley away from the k-points at which time reversal makes them meet, so it has no linear coefficient. Of such points the band comes nearest to the edge at M, 4.0 meV higher, near which its branches part by 2αk, with α of 0.06 eV Å across [2 1 0] and next to nothing along it."]}, "run_times": {"this_property": ["r²SCAN+SOC single point with band energies (28 atoms, 48 k-points, with a search for the band edges over many further k-points): 58 s on 16 vCPUs (AMD EPYC)."]}}